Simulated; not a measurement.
{"formula": "Sr2MgPd2", "space_group": "Fdd2", "property": "relaxed structure and formation energy", "method": {"name": "r²SCAN", "program": "dft", "known_error": "On alloys and other crystals with few anions or none in our tests, it missed measured formation enthalpies by 0.05 eV per atom and volumes by 1.5% on average. Its competing phases and elements may have used any of our builds. Put on one zero, their energies agreed within 0.13 meV per atom in nine of ten, but about one magnetic run in fifty ended in another state."}, "notes": ["A learned potential took the relaxation's first steps, and DFT finished it. No distortion of lower symmetry was looked for, except any that an order of spins or orbitals brings, so the crystal may be unstable against one.", "The hull is built from a list of measured and predicted phases of these elements, in the same method. Most of those were relaxed by a learned potential and then loosely by DFT, which in a few left the potential's cell as it was.", "In our tests the cohesive energies of 22 transition metals missed by 0.4 eV per atom on average, and a compound carries its elements' errors in proportion.", "The states at the Fermi level are averaged over about 0.1 eV.", "The formation energy is relative to fcc Sr (ferromagnetic in r²SCAN, unlike the real metal; the moments lower that metal by about 8 meV per Sr atom), hcp Mg and fcc Pd (ferromagnetic in r²SCAN, unlike the real metal; the moments lower that metal by about 10 meV per Pd atom)."], "values": {"formation_energy_eV_per_atom": -0.565, "energy_above_hull_meV_per_atom": 9, "cohesive_energy_eV_per_atom": 3.27, "band_gap_eV": 0.0, "states_at_fermi_level_per_eV_per_atom": 0.39, "unenhanced_sommerfeld_coefficient_mJ_per_K2_per_mol_of_atoms": 0.93, "density_g_per_cm3": 5.29, "volume_Å3_per_atom": 25.87, "magnetic_order": "none", "dimensions_of_bonding": 3, "is_polar": true, "nearest_neighbours_Å": {"Mg–Pd": 2.66, "Sr–Pd": 3.2}, "neighbours": {"Sr": "6 Pd at 3.20 to 3.37 Å, 4 Mg at 3.51 to 3.73 Å and 5 Sr (2 at 3.83, 2 at 3.88 and 1 at 3.94 Å)", "Mg": "4 Pd at 2.66 Å and 8 Sr at 3.51 to 3.73 Å [icosahedron]", "Pd": "2 Mg at 2.66 Å (144° apart), 2 Pd at 3.04 Å and 6 Sr at 3.20 to 3.37 Å"}, "lowest_mixture_of_other_formulas": [{"formula": "Sr3Pd2", "space_group": "R-3", "share_of_atoms": 0.5, "formation_energy_eV_per_atom": -0.538, "structure_is_by_analogy": true}, {"formula": "SrMgPd", "space_group": "Pnma", "share_of_atoms": 0.3, "formation_energy_eV_per_atom": -0.537, "structure_is_by_analogy": true}, {"formula": "MgPd", "space_group": "Pm-3m", "share_of_atoms": 0.2, "formation_energy_eV_per_atom": -0.717, "structure_is_from": "the Materials Project"}], "energy_above_that_mixture_meV_per_atom": 9}, "structure": {"cell": {"a": 10.529, "b": 16.262, "c": 6.043}, "sites": [["Sr", "16b", 0.0799, 0.1994, 0], ["Mg", "8a", 0, 0, 0.2696], ["Pd", "16b", 0.0826, 0.1274, 0.5067]], "relaxed_in": "r²SCAN", "before_relaxation": {"source": "a calculated one, made by putting other elements into a structure from the Materials Project or the Crystallography Open Database and relaxing it with the learned potential PET-OMat", "space_group": "Fdd2", "cell": {"a": 10.608, "b": 16.353, "c": 6.109}, "sites": [["Sr", "16b", 0.08, 0.2, 0], ["Mg", "8a", 0, 0, 0.266], ["Pd", "16b", 0.0824, 0.1274, 0.5074]]}}, "notes_on_the_results": {"notes": ["Another structure of this formula, one built by analogy with a form of Ca₂MgPd₂, in space group Immm, lies 5 meV per atom below the crystal. That structure has a formation energy of −0.570 eV per atom and 25.6 Å³ per atom, and is listed with 5 atoms in its primitive cell. On its own mesh of k-points, that structure's gap is zero in r²SCAN.", "No lower state came from starting with parallel spins."]}, "run_times": {"relaxation_and_ground_state": ["r²SCAN single point, 5 runs (10 atoms): from 15 s (144 k-points, light settings) to 42 s (144 k-points, spin-polarised, light settings) on 4 vCPUs (AMD EPYC), summing to 2.4 min.", "r²SCAN relaxation (10 atoms, 144 k-points, 4 steps): 14 s on 16 vCPUs (AMD EPYC).", "r²SCAN single point with band energies (10 atoms, 192 k-points, bands at 147 k-points): 19 s on 16 vCPUs (AMD EPYC).", "Together these used 18 vCPU-minutes."]}}